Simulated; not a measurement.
{"formula": "MgZn2N2", "space_group": "P-3m1", "property": "electronic permittivity and Born charges", "method": {"name": "HSE06 perturbation theory, with the ions held, on the structure from r²SCAN", "program": "dft", "known_error": "In our tests of HSE06 on 19 crystals without moments, the electronic permittivity was typically 2% from the measured one, and at worst 35% too low."}, "notes": ["The indices and the reflectance, at normal incidence, hold well below the gap and above the vibrations, and the polarisability is by Clausius and Mossotti's relation. A single permittivity is a mean over directions, and the single index and the reflectance follow from the mean electronic permittivity. The principal indices are listed lowest first, and the birefringence is their spread.", "Tensors have x along a and y in the plane of a and b, and a Born tensor is that of the atom at its site's listed position, with a row for each direction of the field.", "The structure's stability wasn't tested in HSE06."], "caution": "Some of these results are doubtful; see the notes after them.", "values": {"electronic_permittivity": 6.33, "refractive_index": 2.52, "principal_refractive_indices": [2.463, 2.463, 2.619], "birefringence": 0.156, "reflectance_below_the_gap": 0.186, "electronic_polarisability_Å3_per_formula_unit": 8.3, "electronic_permittivity_tensor": [[6.06, 0, 0], [0, 6.06, 0], [0, 0, 6.86]], "born_charges_e": [{"site": "Mg", "mean": 2.4, "tensor": [[2.16, 0, 0], [0, 2.16, 0], [0, 0, 2.87]]}, {"site": "Zn", "mean": 1.81, "tensor": [[1.92, 0, 0], [0, 1.92, 0], [0, 0, 1.6]]}, {"site": "N", "mean": -3.01, "tensor": [[-3.0, 0, 0], [0, -3.0, 0], [0, 0, -3.04]]}]}, "structure": {"cell": {"a": 3.309, "c": 5.728}, "sites": [["Mg", "1a", 0, 0, 0], ["Zn", "2d", "1/3", "2/3", 0.3478], ["N", "2d", "1/3", "2/3", 0.7664]], "relaxed_in": "r²SCAN", "starting_structure": "a calculated one from the Alexandria database"}, "ground_state": {"method": "r²SCAN", "program": "dft", "energy_above_hull_meV_per_atom": 30, "magnetic_order": "none"}, "notes_on_the_results": {"notes": ["Where the gap without exact exchange is narrow or closed, as it is here, HSE06's electronic permittivity can be far off.", "The remaining notes are on the crystal's structure and ground state.", "At its size, the gap in r²SCAN is typically 20 to 40% too narrow, by our tests, and can be under half the real one."]}, "run_times": {"this_property": ["HSE06 single point (5 atoms, 196 k-points): 13 s on 16 vCPUs (AMD EPYC).", "HSE06 DFPT permittivity and Born charges with their ground state (5 atoms, 196 k-points, 600-point k-mesh for the field's response in a reduced basis, 48-point k-mesh for the exact exchange in that response): 4.0 min on 16 vCPUs (AMD EPYC).", "Together these used 67 vCPU-minutes."]}}